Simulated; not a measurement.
{"formula": "Ba2In4Ga3Al", "space_group": "P-4m2", "property": "Bader charges", "method": {"name": "r²SCAN, with Bader's analysis of the density", "program": "our DFT code", "known_error": "In our tests on over 100 crystals, our DFT code's and VASP's mean charges of an element differed by 0.01 e in the median, and by about 0.3 e at most, in perchlorates, where our DFT code's match a calculation with all the electrons."}, "notes": ["Sites are numbered by element in the order of the structure's list, and are given only where an element's atoms differ by 0.05 e or more.", "A Bader charge is not an oxidation state: in a salt it's usually smaller, and in an alloy it also counts how the atoms share the space.", "Our own script averages the atoms' charges, and gives any maximum of the density on a bond between two like atoms of a non-metal or metalloid to those atoms.", "Electrons between the atoms, as in an electride, count as an atom's unless the density has a maximum there."], "structure": {"cell": {"a": 4.786, "c": 11.494}, "sites": [["Ba", "2g", 0, 0.5, 0.2517], ["In", "1a", 0, 0, 0], ["In", "1b", 0.5, 0.5, 0], ["In", "2g", 0, 0.5, 0.6296], ["Ga", "1c", 0.5, 0.5, 0.5], ["Ga", "2g", 0, 0.5, 0.8658], ["Al", "1d", 0, 0, 0.5]], "relaxed_in": "r²SCAN", "starting_structure": "a calculated one from the Alexandria database"}, "values": {"mean_charges_e": {"Ba": 1.24, "In": -0.36, "Ga": -0.45, "Al": 0.33}, "charges_of_unlike_sites_e": {"In1": -0.13, "In2": -0.13, "In3": -0.59, "Ga1": -0.34, "Ga2": -0.51}, "mean_basin_volumes_Å3": {"Ba": 28.3, "In": 28.2, "Ga": 24.5, "Al": 20.5}}, "ground_state": {"method": "r²SCAN", "program": "our DFT code", "energy_above_hull_meV_per_atom": 34, "magnetic_order": "none"}, "run_times": {"this_property": ["Our DFT code, r²SCAN single point with Bader charges (10 atoms, 384 k-points): 41 s on 4 vCPUs (AMD EPYC)."]}}